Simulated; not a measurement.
{"property": "binding of a point defect to a dislocation", "host": "GaSb", "host_structure": "zinc-blende", "dislocation": "30° Shockley partial", "burgers_vector": "1/6⟨112⟩, 2.50 Å long", "line": "⟨110⟩", "glide_plane": "{111}", "core": "Sb core", "form": "glide set, with its core atoms paired along the line", "defect": "Be in place of Ga", "series": ["Substitutes for Ga, and its vacancy, at the 30° Shockley partial (Sb core) in GaSb, by defect", "Be in place of Ga at the dislocations of GaSb, by dislocation"], "definition": "The defect's energy in the perfect crystal less that at its best place found at the core, each over the same cell without it, so that a positive value means attraction. The defect is defined by the atoms added and removed, and may take any shape. The main value has the Fermi level at the middle of each method's own gap, and on each side the charge that HSE06 makes stable there, among those found. The cores' own bands keep their filling.", "cell": "A periodic cell of 576 atoms, 17.3 Å long along the line, has two straight dislocations of opposite sign, joined by a ribbon of intrinsic stacking fault. Each lies 21 Å from the nearest other, and the cell was strained to cancel its mean stress, except along the line. The two cores are chemically unlike, and can carry opposite charges, which shifts each one's electrostatic potential. One dislocation takes the defect.", "method": "Plane-wave PAW DFT in our DFT code, at 0 K, with no vibrations or spin–orbit coupling. Every run has a cutoff of 330 eV (the middle of its fade, and below the program's default for many elements), with our DFT code's larger frozen core for Sb, and Gaussian smearing of 0.01 eV. r²SCAN relaxed the structures, at its own lattice. The values in HSE06 and a dielectric-dependent r²SCAN hybrid (6.4% exact exchange, which is 1/ε∞ in r²SCAN) are single points on those. Each supercell's energy follows our DFT code's search for lower electronic states, magnetic ones included. The reference is a perfect supercell of 576 atoms with the same length along the line. Forces are under 0.02 eV/Å, at the k-point (¼, ¼, ¼). Charged cells have Kumagai and Oba's correction, with r²SCAN's static permittivity (a mean of 16.8), and the two cells are aligned by the potential at the atoms farthest from the cores. A charge counts only where our own test finds its carriers bound to the defect, and not spread through the cell or along a core. A carrier that only a hybrid's own relaxation would trap is missed.", "search": "At the core the learned potential PET-MAD made 68 relaxations, from unlike sites and from random leaps. At each charge of the main search another learned potential relaxed 48 starts. DFT relaxed 10 structures: the lowest of those and some sites picked for their strain or bonding, and at other charges its own lowest and some with a bond opened. The perfect crystal was searched likewise, with 3 in DFT.", "known_errors": "This kind of calculation missed its small check against measurements. In Si, r²SCAN binds neutral O 44% and neutral B 90% more strongly than measured, and neutral Au 53% more weakly, though measurements average over sites. A weaker check of sites, mostly against images of nitride alloys, passed with 9 of 10: in eight cases in GaN, AlN and diamond (four from one experiment) r²SCAN puts the solute on the observed side of the core, as its size alone would, and in GaN it picks the dislocation that gathers more Al, but not the one that gathers more Mg. Binding energies in other hosts, and the charge levels, are unchecked. In 15 repeats, a cell with 1.8 times the atoms changed r²SCAN's binding by 0.025 eV (3%) on average, and by up to 0.08 eV (20%) for a charged dopant in GaAs. In 5, a longer line changed it by 0.016 eV (1%) on average. In 29 random cases, two searches from different seeds, one twice as wide and neither with exchanges of atoms, gave main values within 0.05 eV in 25. For a vacancy and an interstitial in SiC they differed by 0.6 and 0.7 eV (19 and 66%). In 6 cases the energy at some charge differed by over 0.1 eV, so the other charges and the levels are less sure. On 67 bindings in 14 semiconductors, r²SCAN in VASP differed by 0.024 eV (2%) on average, and at most by 0.18 eV (43%), for Cu in InP. That leaves out five in which VASP ended in another spin state, and those in which it gave no value. In 58 tests of r²SCAN, PBEsol and RPBE on small cells, these settings gave forces within 0.5% of those at 600 eV with the default cores.", "doubts": ["A charged defect's binding here includes the electrostatic potential of a charged line, which depends on the distance to the other core, and in a real crystal on its screening.", "Some of these results are doubtful; see the notes after them."], "charge": {"at_the_core": -1, "in_the_perfect_crystal": -1}, "binding_energy_eV": {"r²SCAN": 0.18, "HSE06": 0.2, "dielectric-dependent r²SCAN hybrid": 0.19}, "agreement": "All find attraction. They span 0.02 eV, or 11% of their mean size.", "by_charge": {"+1": {"r²SCAN at the core": "leaves holes in a band", "r²SCAN in the perfect crystal": "leaves holes in a band"}, "0": {"r²SCAN at the core": "leaves holes in a band", "r²SCAN in the perfect crystal": "leaves holes in a band"}, "−1": {"r²SCAN at the core": "4 Sb at 2.43–2.52 Å, 0.0 μB", "r²SCAN in the perfect crystal": "4 Sb at 2.48 Å, 0.0 μB", "binding_eV": {"r²SCAN": 0.18, "HSE06": 0.2}}}, "charge_levels": {"about": "Transitions between the charges that count, in eV above the perfect crystal's valence edge, so with no shallow, hydrogen-like ones. HSE06 has only the charges that r²SCAN makes stable in or near its gap, at the core or in the crystal. The core's are given only within the window in which the clean core stays neutral, as judged by the clean array's bands and by opening a bond to trap two carriers.", "r²SCAN": {"crystal's_gap": 0.42, "in_the_perfect_crystal": "none found", "window": [0.09, 0.36], "at_the_core": "none found", "binding_eV_with_the_Fermi_level_at_the_window's_ends": [0.18, 0.18]}, "HSE06": {"crystal's_gap": 0.78, "in_the_perfect_crystal": "none found", "window": [0.1, 0.65], "at_the_core": "none found", "binding_eV_with_the_Fermi_level_at_the_window's_ends": [0.2, 0.2]}}, "by_place": {"about": "r²SCAN's binding at each unlike place that it relaxed, with the charge −1 there and in the perfect crystal.", "columns": ["x from the core's middle (Å)", "y", "the clean site's volume (% over the crystal's)", "nearest atoms", "binding (eV)"], "rows": [[2.2, -0.1, -0.8, "4 Sb at 2.43–2.52 Å", 0.18], [-0.2, -3.8, -0.3, "4 Sb at 2.43–2.52 Å", 0.17], [1.1, -7.3, -2.6, "4 Sb at 2.43–2.47 Å", 0.13], [2.1, -0.1, 7.4, "4 Sb at 2.50–2.54 Å", 0.12], [-8.9, -10.8, 0.1, "4 Sb at 2.48–2.49 Å", 0.01, "between the dislocations"]]}, "structures_in_r²SCAN": {"about": "Of the main states. Atoms are given in Å from the guest, with z along the line, and at the core y normal to {111}. The crystal's nearest neighbours are 2.66 Å apart. A Löwdin charge depends on its basis, and suits only a comparison of the two places.", "clean_core": {"period_ang": 8.67, "in_8.67_ang_of_line": {"rings_of_3_4_5_or_7_atoms": {"5": 3}, "atoms_without_their_four_usual_neighbours": {"Sb bonded to 3 Ga and 1 Sb": 2}}, "shortest_and_longest_bonds_ang": {"Ga–Sb": [2.61, 2.76], "Sb–Sb": [2.93, 2.93]}, "least_and_greatest_bond_angle_deg": [92, 123]}, "at_the_core": {"ang_from_the_core's_middle": 2.2, "side": "level with its middle", "clean_site's_Voronoi_volume_percent_over_the_crystal's": -0.8, "clean_site's_neighbours": {"Sb": 4}, "electron's_potential_energy_at_the_clean_site_over_the_far_atoms'_eV": -0.12, "nearest_atoms": "4 Sb at 2.43–2.52 Å", "ang_off_its_site": 0.05, "host_atoms_that_moved_over_0.3_bonds": 0, "Lowdin_charge_e": 1.3, "moment_added_to_the_cell_muB": 0.0, "charge_correction_eV": 0.04, "atoms": ["Be 0.00 0.00 0.00", "Sb -2.19 -1.04 -0.22", "Sb 1.25 -0.84 -1.94", "Sb -0.33 2.45 -0.40", "Sb 1.00 -0.86 2.14", "Sb -2.39 -1.08 -3.14", "Ga -0.09 -0.01 -4.10", "Ga 2.11 3.51 -0.30", "Ga 3.53 0.00 2.17", "Ga -1.66 3.43 1.64", "Ga 1.34 -3.50 -1.93", "Ga 3.71 0.00 -2.18", "Ga -2.35 -3.62 0.37", "Ga 1.31 -3.48 2.39", "Ga -0.09 -0.03 4.45", "Ga -4.50 0.00 0.74", "Ga -1.67 3.43 -2.58", "Sb -0.37 2.59 3.94", "Sb 3.44 2.65 1.90"]}, "in_the_perfect_crystal": {"nearest_atoms": "4 Sb at 2.48 Å", "ang_off_its_site": 0.0, "host_atoms_that_moved_over_0.3_bonds": 0, "Lowdin_charge_e": 1.29, "moment_added_to_the_cell_muB": 0.0, "charge_correction_eV": 0.04, "atoms": ["Be 0.00 0.00 0.00", "Sb -2.34 -0.83 0.00", "Sb 0.00 2.48 0.00", "Sb 1.17 -0.82 2.03", "Sb 1.17 -0.82 -2.03", "Ga -1.22 3.51 2.12", "Ga 1.25 -3.47 2.16", "Ga 1.25 -3.47 -2.16", "Ga -3.71 -0.02 2.12", "Ga -2.49 -3.47 0.00", "Ga -3.71 -0.02 -2.12", "Ga 3.69 -0.02 2.16", "Ga 2.44 3.51 0.00", "Ga -1.22 3.51 -2.12", "Ga 3.69 -0.02 -2.16", "Ga 0.03 -0.02 4.28", "Ga 0.03 -0.02 -4.28"]}}, "notes_on_the_results": {"doubts": ["Our DFT code warned of gap_may_close in HSE06 and the dielectric-dependent r²SCAN hybrid."]}, "run_times": ["r²SCAN relaxation of the host alone in the dipole's cell, with a search for lower electronic states, in our DFT code (576 atoms): 65 s on one H100.", "a search of a defect's sites and shapes, with the learned potential PET-MAD, 2 runs (576 atoms): 146 to 157 s each on 16 vCPUs (AMD EPYC).", "r²SCAN relaxation of the defect in the dipole's cell, with a search for lower electronic states, in our DFT code, 10 runs (576 atoms): 61 to 128 s each on one H100.", "relaxations with a learned potential, and not DFT, 6 runs (576 atoms): 5 to 7 s each on one shared H100.", "HSE06 single point of the defect in the dipole's cell, with a search for lower electronic states, in our DFT code, 2 runs (576 atoms): 150 s each on one H100.", "HSE06 single point of the host alone in the dipole's cell, with a search for lower electronic states, in our DFT code (576 atoms): 136 s on one H100.", "r²SCAN relaxation of carriers that the clean core traps, in the dipole's cell, with a search for lower electronic states, in our DFT code, 2 runs (576 atoms): 65 to 72 s each on one H100.", "HSE06 single point of carriers that the clean core traps, in the dipole's cell, with a search for lower electronic states, in our DFT code (576 atoms): 144 s on one H100.", "dielectric-dependent r²SCAN hybrid single point of the defect in the dipole's cell, with a search for lower electronic states, in our DFT code (576 atoms): 180 s on one H100.", "dielectric-dependent r²SCAN hybrid single point of the host alone in the dipole's cell, with a search for lower electronic states, in our DFT code (576 atoms): 178 s on one H100.", "r²SCAN relaxation of the host alone in the perfect supercell, with a search for lower electronic states, in our DFT code (576 atoms): 57 s on one H100.", "r²SCAN relaxation of the defect in the perfect supercell, with a search for lower electronic states, in our DFT code, 3 runs (576 atoms): 59 to 71 s each on one H100.", "HSE06 single point of the defect in the perfect supercell, with a search for lower electronic states, in our DFT code (576 atoms): 150 s on one H100.", "HSE06 single point of the host alone in the perfect supercell, with a search for lower electronic states, in our DFT code (576 atoms): 136 s on one H100.", "dielectric-dependent r²SCAN hybrid single point of the defect in the perfect supercell, with a search for lower electronic states, in our DFT code (576 atoms): 179 s on one H100.", "dielectric-dependent r²SCAN hybrid single point of the host alone in the perfect supercell, with a search for lower electronic states, in our DFT code (576 atoms): 161 s on one H100."]}